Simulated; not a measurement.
{"formula": "Ni2ZrSb", "space_group": "P6_3/mmc", "property": "surface energy and work function", "of": {"face": "(0 0 0 1)", "termination": "half a plane of Sb, with Ni at 0.80 Å beneath it as cut"}, "method": {"name": "r²SCAN on a slab", "program": "dft", "known_error": "In our r²SCAN tests, work functions were 0.2 eV too low on average and up to 0.7 (37 faces of 16 crystals), and five elements' mean surface energies within 21% of measurement; compounds' are untested."}, "notes": ["The slab has no spin, so any moment that Ni would take up at the face is left out.", "The surface stress is rough: in our test on one face of a metal, it went from 0.8 to 1.9 N/m with the mesh and the thickness.", "The cut leaves half of one plane on each side, and a face that ends in a whole plane can have very different values.", "The cut breaks 19.7 Ni–Ni (2.90 Å), 19.7 Ni–Sb (2.55 Å), 19.7 Zr–Sb (3.19 Å) and 13.1 Ni–Zr (2.87 Å) bonds per nm², for the two new faces together.", "The slab is bare and stoichiometric. A learned potential (PET-OMat) chose its cut and starting positions, from which r²SCAN relaxed it. A reconstruction may have been missed, and no other thickness was tried.", "The values leave out spin–orbit coupling."], "values": {"surface_energy_J_per_m2": 2.06, "work_function_eV": 4.87, "tensile_surface_stress_averaged_over_directions_N_per_m": 1.5, "outer_atoms_move_out_from_slab_middle_A": {"Sb": -0.01}}, "structure": {"cell": {"a": 4.195, "c": 8.294}, "sites": [["Ni", "4f", "1/3", "2/3", 0.596], ["Zr", "2c", "1/3", "2/3", 0.25], ["Sb", "2a", 0, 0, 0]], "relaxed_in": "r²SCAN", "starting_structure": "a calculated one from the Open Quantum Materials Database", "slab": {"atoms": 32, "thickness_A": 16.6, "surface_cell": {"a": 4.2, "b": 7.27, "gamma": 90.0}}}, "ground_state": {"method": "r²SCAN", "program": "dft", "energy_above_hull_meV_per_atom": 30, "magnetic_order": "none"}, "notes_on_the_results": {"notes": ["Another cut of this face gives 1.9 J/m², as the mean of its two sides.", "Another cut of this face gives 1.93 J/m², as the mean of its two sides."]}, "run_times": {"this_property": ["The learned potential PET-OMat, first guess at the structure, which DFT may not use (8 atoms): 10 s on 4 vCPUs (AMD EPYC).", "The learned potential PET-OMat, screening and relaxations of candidate slabs, 3 runs (at most 112 atoms): from 35 s (1 face) to 3.7 min (13 faces) on 16 vCPUs (AMD EPYC), summing to 5.0 min.", "r²SCAN relaxation in a fixed cell, 6 runs (cell with vacuum): from 14 s (16 atoms, 81 k-points, 5 steps) to 75 s (32 atoms, 36 k-points, 6 steps) on 16 vCPUs (AMD EPYC), summing to 4.8 min.", "r²SCAN single point, 7 runs: from 35 s (24 atoms, 91 k-points, cell with vacuum) to 73 s (32 atoms, 104 k-points, cell with vacuum) on 16 vCPUs (AMD EPYC), summing to 5.7 min.", "r²SCAN single point, 4 runs: from 14 s (8 atoms, 1,352 k-points) to 93 s (8 atoms, 1,560 k-points) on 4 vCPUs (AMD EPYC), summing to 3.3 min.", "Together these used 4.4 vCPU-hours.", "These runs were for 6 cuts of its faces together."]}}